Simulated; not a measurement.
{"formula": "Ni2GaSeS2", "space_group": "P1", "property": "magnetic ground state among collinear orders", "method": {"name": "r²SCAN", "program": "dft", "known_error": "On insulators without a U in our tests, it told rightly whether a magnet has a net moment or is an antiferromagnet in 124 of 135, missed measured ordered moments by 0.4 μB on average, and gave an order to 9 of 22 that really have none. Its competing phases and elements may have used any of our builds. Put on one zero, their energies agreed within 0.13 meV per atom in nine of ten, but about one magnetic run in fifty ended in another state."}, "notes": ["The moments are spins alone, and a site's is that within a sphere whose radius is about 0.4 of its atom's shortest bond.", "A label such as Ni4 counts that element's sites, in the structure's order.", "r²SCAN's large moments can open a gap in a chalcogenide or pnictide of Fe, Co or Ni that is really a metal, as FeSe is, though a real gap may also be over twice as wide."], "caution": "Some of these results are doubtful; see the notes after them.", "values": {"magnetic_order": "antiferromagnetic", "kind_of_order_is_decided_in_this_method": true, "net_moment_μB_per_formula_unit": 0.0, "site_moments_μB": {"Ni4": [1.01, -1.01], "Ni3": [1.16, -1.16], "Ni1": [1.09, -1.09], "Ni2": [1.11, -1.11], "S2": [0.12, -0.12], "S1": [0.11, -0.11]}, "list_of_orders_from_another_structure_or_filling": [{"order": "parallel spins", "energy_meV_per_magnetic_atom": 0}, {"order": "the ground state's order (spins opposed in 1/4 of the Ni–Ni pairs at 3.52 Å, none at 3.69 Å and 1/4 at 3.73 Å)", "energy_meV_per_magnetic_atom": 1.4}, {"order": "spins opposed in none of the Ni–Ni pairs at 3.52 Å, half at 3.69 Å and 1/4 at 3.73 Å", "energy_meV_per_magnetic_atom": 5.8}, {"order": "spins opposed in 1/4 of the Ni–Ni pairs at 3.52 Å, all at 3.69 Å and half at 3.73 Å", "energy_meV_per_magnetic_atom": 6.5}, {"order": "spins opposed in all of the Ni–Ni pairs at 3.52 Å, none at 3.69 Å and half at 3.73 Å", "energy_meV_per_magnetic_atom": 22}]}, "structure": {"cell": {"a": 6.437, "b": 6.474, "c": 6.561, "alpha": 70, "beta": 78.77, "gamma": 60.87}, "sites": [["Ni", "1a", 0, 0, 0], ["Ni", "1a", 0.0487, 0.4553, 0.4809], ["Ni", "1a", 0.3882, 0.3457, 0.9805], ["Ni", "1a", 0.7027, 0.1789, 0.521], ["Ga", "1a", 0.3555, 0.8129, 0.5114], ["Ga", "1a", 0.7179, 0.6359, 0.0114], ["Se", "1a", 0.3542, 0.9644, 0.1161], ["Se", "1a", 0.7189, 0.7741, 0.6145], ["S", "1a", 0.0341, 0.1035, 0.6423], ["S", "1a", 0.0468, 0.6123, 0.119], ["S", "1a", 0.3486, 0.4431, 0.6221], ["S", "1a", 0.6975, 0.2717, 0.1539]], "relaxed_in": "r²SCAN", "starting_structure": "a calculated one from the Open Quantum Materials Database"}, "ground_state": {"method": "r²SCAN", "program": "dft", "energy_above_hull_meV_per_atom": 54}, "notes_on_the_results": {"notes": ["By their coarse meshes of k-points, the list's energies can be several meV off.", "The runs in the list of orders had another structure, spin state or filling of the orbitals than the ground state, so their energies don't measure the coupling of its spins.", "The crystal's relaxation began in space group Cc with 12 atoms in the primitive cell, and didn't keep that symmetry.", "Spins are parallel out to 3.65 Å, and opposed in all of the Ni2–Ni4 pairs at 3.71 Å and in none of the Ni1–Ni2 pairs at 3.74 Å. The spins form (111) layers 1.3 to 2.0 Å apart, three up and three down.", "This is the lowest state found from 13 collinear starts. The list's distances and energies, per Ni, are from rougher runs with fewer k-points, on the structure to which parallel spins first relaxed. With the two compared states relaxed and with the full k-points, this state lies 3.9 meV per Ni below parallel spins. The list leaves out further states, from +12.7 up.", "Parallel spins gain 27 meV per Ni by a distortion that changes the crystal's symmetry, to which an opposed order led, and the comparison allows for that."]}}